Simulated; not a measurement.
{"formula": "Ca2AgSn2", "space_group": "P4/mbm", "property": "optical response and colour of a metal", "method": {"name": "r²SCAN", "program": "dft", "known_error": "In our tests on 21 metals, its reflectance near 633 nm missed the measured one by 4 percentage points in the median, but by 19 to 28 in copper, TiN and AuAl₂, and in an earlier test by 38 in VN."}, "notes": ["The spectrum is that of independent particles, without local fields or spin–orbit coupling. The free electrons' damping isn't calculated, but taken as 0.1 eV. The transitions between bands are smeared by 0.1 eV, and their lifetimes, which would smooth peaks and dips, are left out.", "A reflectance is a flat surface's at normal incidence, and the colour is that of its mirror reflection in daylight. They and ε are means over polarisations. The film is free-standing and has that mean ε, and the sunlight is AM1.5G. The sphere is far smaller than the wavelength, and a value for a range is a mean over photon energy. The dip is the lowest clear local minimum from 390 to 750 nm, and its place is only rough.", "r²SCAN puts the filled d bands of Ag too high, so any transitions from them begin too low, in a true metal by some tenths of an eV.", "The lowest plasmon is taken as the first energy at which ε₁ rises through zero with an ε₂ under 2, or under 5 if that zero is sharp. The strongest peak of energy loss can lie far higher. Over 8 eV ε₁ often grazes zero, so the plasmon can be many eV wide, and another zero could have counted. Its energy hasn't been tested against measurement."], "values": {"unscreened_plasma_energy_of_free_electrons_eV": 3.63, "least_unscreened_plasma_energy_over_polarisations_eV": 1.74, "polarisation_of_plasmon_and_onset": "across c", "lowest_plasmon_eV": 11.67, "interband_onset_eV": null, "reflectance_percent": {"450 nm": 43, "550 nm": 56, "633 nm": 56, "650 nm": 56}, "permittivity_at_633_nm": {"ε1": -1.5, "ε2": 21}, "dip_in_reflectance": {"wavelength_nm": 460, "reflectance_percent": 42}, "interband_ε2": {"0.5 eV": 42, "0.75 eV": 29, "1 eV": 14, "1.25 eV": 16, "1.5 eV": 18, "2 eV": 20, "3 eV": 8.5, "5 eV": 5.4}, "plasmonic_quality_−ε1/ε2_at_633_nm": 0.07, "colour_CIELAB": {"L*": 79, "a*": 0, "b*": 12, "C*": 12}, "sunlight_absorbed_by_an_opaque_piece_percent": 48, "daylight_through_a_10_nm_film_percent": 32, "width_of_hyperbolic_range_eV": 0.13, "absorption_of_a_small_sphere_in_water_um2_per_um3": {"400 to 700 nm": 19, "700 to 1350 nm": 5.1}, "mean_interband_ε2_from_800_to_2500_nm": 24}, "structure": {"cell": {"a": 7.509, "c": 4.835}, "sites": [["Ca", "4g", 0.1645, 0.6645, 0], ["Ag", "2b", 0, 0, 0.5], ["Sn", "4h", 0.3588, 0.8588, 0.5]], "relaxed_in": "r²SCAN", "starting_structure": "a calculated one from the Alexandria database"}, "ground_state": {"method": "r²SCAN", "program": "dft", "energy_above_hull_meV_per_atom": 95, "magnetic_order": "none"}, "notes_on_the_results": {"notes": ["The free electrons' plasma energy is 3.63 eV (4.3 across c and 1.7 along c). The plasmon is given for light polarised across c, where the crystal conducts best. That polarisation's ε₁ first rises through zero at 1.31 eV, but with an ε₂ of 21 that is too damped to count as a plasmon. The lowest zero that is sharp, or has little loss, is the plasmon at 11.67 eV.", "Up to 8 eV, the mean ε₂ of the transitions between bands has local peaks of 55 at 0.6 eV, 21 at 1.9 eV and 10 at 3.6 eV. For light polarised across c, the ε₂ of the transitions between bands is already over 1 at 0.3 eV, the lowest energy that is looked at, so no onset is given. A clear window, in which it stays under 1 just above the plasmon, is looked for only where the plasmon lies under 5 eV.", "At 633 nm, by axis, ε is −6.5 + 22i across c and 8.5 + 17i along c. Depending on the polarisation, it reflects 61% across c and 46% along c, a contrast of 15 points.", "The absorption of a small sphere of it in water has no strong, clear peak between 0.5 and 5 eV, but rises to 88 μm² per μm³ by 5 eV. The sphere's plasmon needs ε₁ near −3.5 and a small ε₂.", "From 0.76 eV to 0.89 eV the crystal is hyperbolic: ε₁ is negative for one polarisation and positive for another, and in both larger in size than ε₂. The loss matters least at 0.84 eV, where ε is −31 + 26i across c and 8.9 + 5.6i along c. Its lower end is set by the negative ε₁, and just beyond it ε is −45 + 46i across c. Its upper end is set by the negative ε₁, and just beyond it ε is −21 + 21i across c.", "The remaining notes are on the crystal's structure and ground state.", "Another structure of this formula, one from Alexandria in space group C2/m, lies 85 meV per atom below the crystal."]}, "run_times": {"this_property": ["r²SCAN single point with independent-particle optics (10 atoms, 216 k-points, 163 bands, k·p interpolation between the k-points): 3.1 min on 4 vCPUs (Intel Xeon)."]}}